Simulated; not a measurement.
{"formula": "CuZn2Cl6", "space_group": "C2/c", "property": "magnetic ground state among collinear orders", "method": {"name": "r²SCAN+U+rVV10 (U = 3 eV on Cu)", "program": "dft", "known_error": "It can choose the wrong order, or give one to a crystal that really has none, and on three antiferromagnets of divalent Cu in our tests, r²SCAN with a U made the strongest coupling 1.3 to 1.9 times the measured one. Its competing phases and elements may have used any of our builds. Put on one zero, their energies agreed within 0.13 meV per atom in nine of ten, but about one magnetic run in fifty ended in another state."}, "notes": ["The moments are spins alone, and a site's is that within a sphere whose radius is about 0.4 of its atom's shortest bond.", "A label such as Cl1 counts that element's sites, in the structure's order.", "In our tests on five chlorides and bromides, the gap in r²SCAN with a U was up to 1.5 eV too narrow."], "caution": "Some of these results are doubtful; see the notes after them.", "values": {"magnetic_order": "ferromagnetic", "kind_of_order_is_decided_in_this_method": false, "net_moment_μB_per_formula_unit": 1.0, "magnetisation_T": 0.055, "site_moments_μB": {"Cu": 0.61, "Cl1": 0.06, "Cl2": 0.08}, "list_of_orders": [{"order": "parallel spins", "energy_meV_per_magnetic_atom": 0}, {"order": "spins opposed in none of the Cu–Cu pairs at 4.98 Å and half at 6.28 Å", "energy_meV_per_magnetic_atom": 0.2}, {"order": "spins opposed in half of the Cu–Cu pairs at 4.98 Å and none at 6.28 Å", "energy_meV_per_magnetic_atom": 0.2}, {"order": "spins opposed in none of the Cu–Cu pairs at 4.98 Å and all at 6.28 Å", "energy_meV_per_magnetic_atom": 0.3}, {"order": "spins opposed in all of the Cu–Cu pairs at 4.98 Å and none at 6.28 Å", "energy_meV_per_magnetic_atom": 0.5}]}, "structure": {"cell": {"a": 13.221, "b": 11.249, "c": 6.225, "beta": 114.28}, "sites": [["Cu", "4e", 0, 0.1729, 0.25], ["Zn", "8f", 0.1956, 0.4073, 0.3137], ["Cl", "8f", 0.1202, 0.2399, 0.1057], ["Cl", "8f", 0.1201, 0.0945, 0.5961], ["Cl", "8f", 0.1312, 0.423, 0.5974]], "relaxed_in": "r²SCAN+U+rVV10 (U = 3 eV on Cu)", "starting_structure": "a calculated one from the Alexandria database"}, "ground_state": {"method": "r²SCAN+U+rVV10", "program": "dft", "energy_above_hull_meV_per_atom": 50}, "notes_on_the_results": {"notes": ["By their coarse meshes of k-points, the list's energies can be several meV off.", "The lowest orders that were compared lie within 1 meV per magnetic atom of each other, so in this method the crystal would order only below about 10 K, if at all, unless other pairs of spins couple more strongly.", "The magnetic order is undecided, since the lowest states are too close to rank with confidence. One of them has opposed spins and no net moment, and the values are for another.", "This is the lowest state found from 15 collinear starts. The list's distances and energies, per Cu, are from rougher runs with fewer k-points, on the structure relaxed from parallel spins. With the full k-points, and relaxed only where that promised a gain, the best other state lies 0.2 meV per Cu higher. In the rougher runs, an opposed order at +0.6 meV per Cu has a gap in r²SCAN+U+rVV10 that is 0.08 eV wider than parallel spins'. The list leaves out further states, from +0.4 up.", "The electrons with a U may settle in several states, and this is the lowest that a search found in this cell."]}}